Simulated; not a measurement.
{"formula": "Pb2ZrTiO6", "space_group": "R3m", "property": "point defect", "of": {"defect": "Ni on Ti's site"}, "method": {"name": "r²SCAN supercell at one k-point, searched from several starting structures in PBEsol, relaxed in VASP, given its energies by single points in our DFT code, corrected for its size, and set against HSE06's band edges, with VASP's changes of energy in a larger supercell of 130 atoms", "program": "VASP 6.6.1 for the supercells' structures, with our DFT code for their energies, our DFT code for the band edges and the permittivity, and pydefect 0.10.1 for the correction", "known_error": "Twenty-nine levels of Ti to Cu, nearly all in tetrahedral semiconductors, were 0.2 eV from measured ones on average, but both in gaps of over 3.5 eV were 0.8 too high; formation energies were 0.5 eV off for Schottky and Frenkel pairs, nearly all in halides, and a like calculation of neutral oxygen vacancies was 0.8 eV off; those tests had no larger supercell. This method failed a later check on 3d metals on a host atom's site, though it would have passed without the cases in Ge. It missed 8 of 35 measured levels, and we allowed at most a fifth. With each missed one put at a band edge, it was off by 19% of the gap on average, and a guess of mid-gap by 23%. That leaves out 10 more, which it hadn't been run for. Of the 19 in hosts other than Ge it missed 1, and was off by 10%, against that guess's 24%. All those tests but the oxygen vacancies' had VASP's energies for the supercells, and not our DFT code's. The cells weren't relaxed again in our DFT code, which would usually change the energies only slightly. A capture's relaxation and emission peak are more sensitive to that."}, "notes": ["Charges from +2 to −4 were calculated, in a supercell of 60 atoms whose images lie 10.0 Å apart. There, at one mean-value k-point, away from Γ, VASP relaxed 49 defect structures with PBEsol, and then, with r²SCAN, the best at each charge that the defect held. A relaxation stops, often at its first step in the second functional, once it is predicted to gain under 4 meV more in the first or 8 meV in the second, and that gain is counted. One that runs out of steps may have up to 50 meV left. The size correction (after Kumagai and Oba) uses a static permittivity of 30 to 171 by axis.", "The remaining notes are on the crystal's structure and ground state.", "In a wide-gap oxide of Ti, V, Nb, Ta, Mo or W, the gap in r²SCAN is typically 0 to 15% below the measured edge of absorption, by our tests."], "caution": "Some of these results are doubtful; see the notes after them.", "structure": {"cell": {"a": 5.735, "c": 14.245}, "sites": [["Pb", "3a", 0, 0, 0], ["Pb", "3a", 0, 0, 0.4975], ["Zr", "3a", 0, 0, 0.7296], ["Ti", "3a", 0, 0, 0.2297], ["O", "9b", 0.1667, 0.8333, 0.2936], ["O", "9b", 0.1768, 0.8232, 0.7987]], "relaxed_in": "r²SCAN", "starting_structure": "a calculated one from the Materials Project"}, "values": {"host_band_gap_eV": 3.88, "stable_charges": [2, 0, -1, -2, -4], "transition_levels": [{"charges": "+2/0", "above_valence_band_eV": 0.26, "below_conduction_band_eV": 3.62}, {"charges": "0/-1", "above_valence_band_eV": 1.09, "below_conduction_band_eV": 2.79}, {"charges": "-1/-2", "above_valence_band_eV": 1.13, "below_conduction_band_eV": 2.76}, {"charges": "-2/-4", "above_valence_band_eV": 3.55, "below_conduction_band_eV": 0.33}], "formation_energy_with_fermi_level_at_valence_band_top_eV": {"+2": 1.07, "+1": 1.7, "0": 1.58, "-1": 2.67, "-2": 3.8, "-3": 7.86, "-4": 10.91}, "formation_energy_with_fermi_level_in_mid_gap_eV": -0.08, "growth_for_these_energies": {"favours_the_defect": "most", "chemical_potentials_from_elements_at_0_K_eV": {"Ni": -1.24, "Ti": -8.03}, "in_equilibrium_with": ["the phases into which the crystal would decompose, in its place", "O₂ gas at 1000 K and 1 bar", "solid PbO from the Materials Project", "solid PbTiO₃ from the Materials Project", "solid NiO from the Materials Project"]}, "unpaired_electrons": {"+2": 0, "0": 0, "-1": 1, "-2": 2, "-4": 0}, "capture_of_a_carrier": {"charge_before": -1, "captures": "electron", "zero_phonon_line_eV": 2.76, "relaxation_energy_eV": 1.05, "mean_phonon_energy_meV": 69, "huang_rhys_factor": null, "classical_barrier_to_nonradiative_capture_eV": null, "emission_peak_if_radiative_eV": 1.7, "emission_width_at_300_K_eV": 0.68}}, "ground_state": {"method": "r²SCAN", "program": "our DFT code", "energy_above_hull_meV_per_atom": 31, "magnetic_order": "none"}, "notes_on_the_results": {"notes": ["Aligned by the mean electrostatic potential, HSE06's valence-band top lies 0.43 eV below r²SCAN's, and its conduction-band bottom 0.46 eV above r²SCAN's, whose gap is 2.99 eV with the supercell's settings. These values leave out spin–orbit coupling, which narrows the ground state's gap by 0.04 eV. Unless it is said below, a deep level stays put while those edges move, so its depth changes by that edge's shift.", "The formation energies and levels are from single points in our DFT code with r²SCAN, at the same k-point, on the structures that VASP relaxed: the perfect cell's and the defect's at charges of +2, +1, 0, −1, −2, −3 and −4, and also as the trapped hole distorts it. The elements' energies are our DFT code's too, as the chemical potentials are. The structures, the spins, the orbitals that decide which states count, the changes in the larger supercell and the relaxation that follows a capture are VASP's. So are r²SCAN's own gap and band edges above, and the energy by which the perfect crystal traps a carrier, which therefore compares only roughly with the energies here.", "With r²SCAN, VASP also relaxed the states that are stable or nearly so in a larger supercell, of 130 atoms whose images lie 12.8 Å apart, and corrected them likewise. That changed their energies by +0.08 eV at +2, −0.03 eV at +1, 0.00 eV at 0, +0.03 eV at −1, +0.04 eV at −2, −0.11 eV at −3 and −0.02 eV at −4. The results include those changes, while the structures, the relaxation that follows a capture and any other state's energy are the first cell's. Counting from the valence-band top, the first cell alone gave (+2/0) at 0.30 eV; (0/−1) at 1.06 eV; (−1/−2) at 1.12 eV; (−2/−4) at 3.58 eV.", "The level (+2/0) takes more than one electron at once (negative U), and there the charge +1 lies 0.37 eV higher. The level (−2/−4) takes more than one electron at once (negative U), and there the charge −3 lies 0.51 eV higher.", "At a charge of −2, with two unpaired electrons and 82% of the atoms' spin on one Ni, it has 6 O at 2.04 to 2.09 Å, where Ti had 6 O at 1.89 to 2.09 Å. At a charge of −1, with one unpaired electron and 75% of the atoms' spin on one Ni, it has 6 O at 1.92 to 2.09 Å, where Ti had 6 O at 1.89 to 2.09 Å. At a charge of 0, it has 6 O at 1.90 to 1.93 Å, where Ti had 6 O at 1.89 to 2.09 Å. At a charge of −4, it has 2 O at 1.82 Å, where Ti had 6 O at 1.89 to 2.09 Å (of which 4 O are now 2.30 to 3.27 Å away), and lies 1.2 Å off the site. At a charge of +2, it has 6 O at 1.84 to 1.89 Å, where Ti had 6 O at 1.89 to 2.09 Å, and lies 0.3 Å off the site, and 2 O atoms have moved 0.7 to 0.8 Å off their sites, and two O have formed a bond of 1.45 Å.", "These energies put the crystal 31 meV per atom above its competing phases of other formulas, so it is taken as level with them, which narrows the chemical potentials' range or fixes them.", "At a charge of −1 the defect can capture an electron from the conduction-band bottom, which frees 2.76 eV. The atoms then move, by 7.5 amu^½ Å in mass-weighted distance, and give 1.05 eV to phonons, so the emission peaks at 1.70 eV. Of that relaxation, 0.34 eV is the correction for the cell's size, mostly for the ions' polarisation beyond it. The motion and its forces are only those within the cell. By the forces that set off that motion, the phonons' mean energy is 69 meV. That makes the band 0.63 eV wide at half its height in the cold, and 0.68 eV at 300 K. The classical barrier to capture and the Huang–Rhys factor are too sensitive to the small forces that were left on the initial structure to be given. Any error in HSE06's gap passes into these energies. Stiff modes rule the phonons' mean energy, and far softer ones the atoms' motion, so a Huang–Rhys factor made from that energy couldn't be trusted. This isn't the light of a transition within Ni's own d or f shells, which wasn't calculated. The electron is taken from its band's edge, though by this method it first traps itself in this crystal, by 0.39 eV, which would lower the zero-phonon line by as much. In our tests in GaN, this method's emission peaks were 0.15 to 0.9 eV too low.", "Where Ni has a partly filled d or f shell, its levels are less sure, since r²SCAN misplaces such a shell. That near the valence-band top, and at so high a charge, (+2/0) may not lie in the gap at all, given the error of the correction for the cell's size.", "O₂ is taken as no richer than at 1000 K and 1 bar, and all else is at 0 K. With the Fermi level less than 1.98 eV below the conduction-band bottom its energy is below zero, so it would form until it had pushed the Fermi level back.", "The level (+2/0) lies inside r²SCAN's own valence band, and would leave the gap if it moved with that edge to HSE06's. The level (−2/−4) lies inside r²SCAN's own conduction band, and would leave the gap if it moved with that edge to HSE06's. By this method, the last electron at a charge of −4 is bound hardly more deeply, if at all, than one that traps itself in the perfect crystal, which gains 0.39 eV with its self-interaction avoided. So it may belong or pass to the host, and that charge may not be stable. The charge −1 is stable by only 0.02 eV, which is within this method's error, so it may not be stable at all. Only the nearest neighbours are listed, so longer bonds may be left out. In such a compound of Pb and Ti, HSE06's gap may be too wide as well as too narrow, and the levels' depths err with it. The edges' error also passes into the formation energies of charged states, and of those with a shallow or localised carrier.", "The functionals r²SCAN and HSE06 agree that this defect can turn positive (a donor level) or negative (an acceptor level), but not on its charges: in r²SCAN it is stable at a charge of +2, 0, −1, −2 and −4; in HSE06 at +2, −1, −2 and −4. A level counts here however deep it is, and needn't dope the crystal. Further charges may be stable in HSE06. The defect has no settled list of charges in DD-RSH-CAM. Of the levels that can be compared, (−1/−2) differs most: r²SCAN and HSE06 put it 29% and 13% of the way up their gaps, and differ by 16% of the gap. Levels that aren't settled in DD-RSH-CAM are left out of this comparison, and the functionals may differ more on those. These results aren't independent: each hybrid starts from r²SCAN's structures and spins and tries no other charge, and r²SCAN takes HSE06's band edges. The programs differ too, since r²SCAN's energies are our DFT code's and a hybrid's are VASP's, which can account for part of any disagreement. In r²SCAN, the two programs put this defect's levels up to 0.06 eV apart, or 1.7% of the gap.", "The remaining notes are on the crystal's structure and ground state.", "Another structure of this formula, one from the Materials Project in space group P4mm, lies 10 meV per atom below the crystal."]}, "run_times": {"this_property": ["Our DFT code, r²SCAN single point, 10 runs: from 6 s (10 atoms, 4×4×4 k-mesh) to 69 s (60 atoms, 1 k-point, spin-polarised, charged cell) on 4 vCPUs, summing to 6.0 min.", "Our DFT code, HSE06 single point with band energies (10 atoms, 50 k-points, bands at 3 k-points): 34 s on 16 vCPUs (AMD EPYC).", "Our DFT code, r²SCAN single point with band energies, 2 runs (10 atoms, 5×5×5 k-mesh): 7 s (bands at 4 k-points) and 36 s (bands at 16 k-points) on 4 vCPUs.", "Our DFT code, r²SCAN DFPT Γ-point phonons, permittivity and Born charges with their ground state (10 atoms, 4×4×4 k-mesh, further k-points of its own for the field's response): 17 s on 16 vCPUs (AMD EPYC).", "Our DFT code, r²SCAN DFPT Γ-point phonons with their ground state (10 atoms, 320 k-points): 36 s on 16 vCPUs (AMD EPYC).", "pydefect, finite-size charge corrections, 61 runs: 1 to 5 s each on 4 vCPUs (AMD EPYC), summing to 3.0 min.", "Its runs, timed or not, include those on the perfect crystal, and any on an element, but not those behind its hull of competing phases."]}}